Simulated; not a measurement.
{"formula": "ScGaO3", "space_group": "P6_3cm", "property": "elastic stiffness", "method": {"name": "r²SCAN, from the stresses under strains of about 1% with the atoms relaxed, at 0 K", "program": "our DFT code", "known_error": "In our tests of r²SCAN on semiconductors and insulators without moments, the bulk modulus was typically 6% from the measured one (167 crystals), and the shear modulus 4%, mostly too high (57)."}, "notes": ["The constants are the independent ones, in Voigt's notation, with x along a and y in the plane of a and b.", "The first three moduli are a polycrystal's, as Hill's means of Reuss's and Voigt's bounds, and they give the sound speeds and the Debye temperature. The hydrostatic bulk modulus is a single crystal's, in the limit of zero pressure. The minimum conductivity is Cahill's estimate of what vibrations alone would carry in the same solid fully disordered, at high temperature, and isn't the crystal's.", "An elastically stable crystal can still have unstable vibrations.", "The remaining notes are on the crystal's structure and ground state.", "The gap in r²SCAN is typically 20 to 30% too narrow, by our tests."], "caution": "The crystal's structure or ground state is in some doubt; see the notes after the results.", "structure": {"cell": {"a": 5.719, "c": 11.507}, "sites": [["Sc", "2a", 0, 0, 0], ["Sc", "4b", "1/3", "2/3", 0.0386], ["Ga", "6c", 0.3339, 0, 0.2731], ["O", "2a", 0, 0, 0.2988], ["O", "4b", "1/3", "2/3", 0.2519], ["O", "6c", 0.306, 0, 0.106], ["O", "6c", 0.3611, 0, 0.438]], "relaxed_in": "r²SCAN", "starting_structure": "a calculated one from the Materials Project"}, "values": {"bulk_modulus_GPa": 198, "shear_modulus_GPa": 92.1, "young_modulus_GPa": 239, "poisson_ratio": 0.3, "elastically_stable": true, "elastic_constants_GPa": {"C11": 295, "C12": 149, "C13": 142, "C33": 324, "C44": 119}, "density_g_per_cm3": 4.97, "hydrostatic_bulk_modulus_GPa": 198, "bulk_modulus_bounds_GPa": [198, 198], "shear_modulus_bounds_GPa": [89.8, 94.3], "universal_anisotropy_index": 0.25, "bulk_over_shear_modulus": 2.15, "young_moduli_along_x_y_z_GPa": [200, 200, 233], "linear_compressibilities_along_x_y_z_per_TPa": [1.76, 1.76, 1.55], "longitudinal_sound_speed_km_per_s": 8.03, "transverse_sound_speed_km_per_s": 4.3, "mean_sound_speed_km_per_s": 4.81, "debye_temperature_K": 646, "minimum_lattice_thermal_conductivity_W_per_m_K": 1.9}, "ground_state": {"method": "r²SCAN", "program": "our DFT code", "energy_above_hull_meV_per_atom": 0, "magnetic_order": "none"}, "notes_on_the_results": {"notes": ["The remaining notes are on the crystal's structure and ground state.", "Only estimates put some other structures of this formula higher, so one may still be lower. They rest partly on a stored DFT result in VASP's r²SCAN, shifted by a fit to the scale of our DFT code's r²SCAN, and partly on a structure that a learned potential relaxed, and DFT didn't."]}, "run_times": {"this_property": ["Our DFT code, r²SCAN relaxation in a fixed cell for the elastic constants, 4 runs (30 atoms, 75 k-points): from 48 s to 2.5 min (both of those: 4 steps) on 4 vCPUs, summing to 6.5 min."]}}